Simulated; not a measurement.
{"material": "amorphous Ta₅₂Y₃₇Si₁₁ oxide", "nominal_atomic_percent": {"O": 67.48, "Si": 3.58, "Ta": 16.91, "Y": 12.03}, "how_its_cells_were_made": "The learned potential PET-MAD-S 1.6 cooled 6 melts of about 100 atoms (starting temperature 3800 to 4500 K) at 84 to 98 K/ps, with its pressure corrected to DFT's, to 45% of their starting temperature, and then to 300 K in a few ps. VASP, in r²SCAN+rVV10 without spin, then relaxed each glass's atoms and volume at 0 K. Springs kept the hot anions from pairing. So fast a quench leaves more disorder than a real glass has, and the composition may really crystallise or unmix.", "cell": "Number 1 of 6. One cell's values scatter about the glass's.", "atoms_in_the_cell": {"O": 66, "Si": 4, "Ta": 16, "Y": 12}, "structure": {"method": "A learned potential's quench, last relaxed in r²SCAN+rVV10 by our DFT code.", "cubic_cell_side_angstrom": 10.868, "positions_angstrom": {"O": [[6.36, 4.52, 0.12], [6.35, 8.8, 4.16], [7.59, 3.81, 2.61], [10.11, 9.33, 7.31], [5.55, 2.52, 3.57], [4.81, 9.11, 7.73], [6.32, 3.04, 6.28], [0.94, 0.15, 5.14], [8.98, 4.62, 4.9], [6.55, 10.82, 2.47], [1.06, 4.92, 0.62], [5.2, 2.05, 1.06], [1.85, 9.59, 8.05], [3.66, 4.37, 8.01], [9.62, 1.18, 6.0], [2.42, 2.16, 1.37], [4.58, 2.46, 9.58], [3.57, 10.44, 0.39], [5.67, 6.02, 8.53], [6.71, 5.89, 4.65], [7.26, 8.13, 8.18], [3.82, 4.77, 0.56], [4.4, 6.96, 5.35], [6.46, 7.1, 10.64], [6.77, 1.07, 9.07], [5.71, 0.38, 5.04], [1.18, 7.3, 10.7], [4.21, 10.2, 3.17], [9.98, 6.52, 6.38], [10.42, 1.14, 2.36], [4.12, 1.5, 7.05], [8.88, 9.33, 1.77], [7.62, 3.46, 9.04], [2.34, 1.34, 9.44], [9.35, 7.22, 10.48], [1.71, 2.33, 6.74], [4.0, 7.2, 10.64], [1.63, 7.58, 6.09], [1.2, 5.0, 6.0], [4.93, 7.81, 2.05], [3.05, 1.73, 4.26], [10.6, 2.46, 0.09], [2.01, 4.22, 3.34], [5.84, 9.45, 10.09], [8.93, 7.37, 3.83], [9.83, 5.22, 2.21], [0.02, 7.74, 2.13], [3.41, 7.15, 8.24], [7.7, 5.56, 7.1], [1.39, 3.7, 9.01], [4.81, 5.45, 2.81], [7.63, 10.53, 6.99], [7.72, 1.82, 0.68], [9.91, 1.58, 8.67], [9.69, 4.84, 10.2], [0.55, 9.96, 10.67], [3.26, 9.7, 5.5], [0.76, 6.43, 8.31], [0.31, 2.59, 4.32], [8.64, 9.94, 9.85], [8.29, 1.44, 3.79], [7.06, 6.54, 2.16], [1.56, 10.0, 2.76], [9.72, 3.94, 7.41], [3.86, 3.78, 5.33], [9.78, 9.68, 4.16]], "Si": [[5.71, 10.26, 3.76], [0.74, 6.4, 6.71], [9.68, 8.54, 2.94], [9.08, 5.1, 6.45]], "Ta": [[5.16, 7.74, 9.09], [10.45, 3.36, 9.31], [10.16, 0.8, 4.23], [7.16, 10.01, 8.76], [10.61, 6.27, 0.71], [4.94, 2.09, 5.45], [7.05, 1.96, 2.52], [3.52, 1.34, 0.11], [1.83, 3.49, 5.08], [8.24, 5.46, 3.31], [6.44, 2.66, 10.26], [5.2, 6.02, 0.92], [5.44, 7.03, 3.83], [2.57, 10.72, 4.09], [3.02, 2.64, 8.16], [3.01, 8.61, 7.03]], "Y": [[9.83, 0.39, 0.36], [5.42, 5.2, 6.56], [7.77, 5.78, 9.4], [0.43, 3.25, 2.03], [2.46, 5.65, 9.72], [6.86, 8.81, 1.15], [10.71, 8.48, 9.23], [3.87, 3.51, 2.49], [2.08, 8.95, 0.96], [0.41, 0.37, 7.31], [8.06, 1.95, 7.32], [8.58, 8.65, 6.09]]}}, "density": {"method": "The volume that VASP's r²SCAN+rVV10 gave after the learned potential's quench.", "known_error": "It was 4% from the measured density (root mean square) in 45 oxide glasses and dense films.", "g_per_cm3": 6.64}, "thermal_conductivity": {"method": "Calculated by the harmonic theory of Allen and Feldman, in r²SCAN+rVV10 without spin, by our plane-wave PAW DFT code. That relaxed the cell's atoms again at its volume, to 0.003 eV/Å, and found its force constants by perturbation theory, at 500 eV and Γ. They were interpolated to 4×4×4 wavevectors, with the long-ranged forces of the Born charges. A mode's diffusivity sums its couplings to the others by the heat flux, and we gave that sum's delta function a Gaussian's standard deviation of 1.2 meV, which is four spacings of the lower half of the modes. The modes have Bose–Einstein statistics, and the structure is frozen at every temperature. Anharmonicity, the long free paths of sound waves, any electrons' heat and a film's interfaces are left out.", "known_error": "It usually reads low, and it failed its check on films. For about 55 bulk oxide glasses at room temperature, it gave a median 0.8 of the measured value, and 0.65 to 1.1 for eight in ten. About a quarter of those were measured as diffusivities, which we multiplied by our own heat capacities. For 19 oxide and nitride films the median was 0.8 too, but that range was 0.5 to 1.6, and it predicted the changes between one laboratory's films no better than assuming none. In–Zn and In–Ga–Zn oxides read 0.45 to 0.75, and no oxide of Hf or Zr could be checked. Other temperatures are nearly unchecked, and the cold values can be much lower still, as Si₃N₄'s was at 100 K.", "at_300_k_w_per_m_k": 0.734, "along_x_y_and_z_at_300_k_w_per_m_k": [0.698, 0.749, 0.755], "by_temperature_w_per_m_k": {"100 K": 0.38, "150 K": 0.512, "200 K": 0.609, "250 K": 0.681, "300 K": 0.734, "400 K": 0.803, "500 K": 0.843, "600 K": 0.867}}, "dielectric_response": {"method": "Perturbation theory in r²SCAN+rVV10 by our DFT code, on a shifted 2×2×2 mesh, with the ions' part from the harmonic modes at Γ. One soft mode can dominate that part in a cell.", "known_error": "These weren't themselves checked against measurements. In 356 oxide cells both constants were a median 2% above those of a method in VASP, whose static constant erred by about 25% against measured oxides. That one was 1.6 to 1.8 times too high for five of nine films with much La or Zr, and only 0.4 to 0.6 of the four highest measured constants, those of Nb₂O₅, SrTa₂O₆, LaLuO₃ and a bismuth borate.", "electronic_dielectric_constant": 4.01, "static_dielectric_constant": 18.6, "mean_born_charges_e": {"O": -2.34, "Si": 3.72, "Ta": 5.73, "Y": 3.99}}, "run_times": ["r²SCAN+rVV10 relaxation, perturbation theory with a field and Allen–Feldman sums in our DFT code (98 atoms): 459 s on 16 vCPUs (AMD EPYC)."]}